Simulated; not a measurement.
{"formula": "Pd6Cu2Ga", "space_group": "Fmmm", "property": "Bader charges", "method": {"name": "r²SCAN, with Bader's analysis of the density", "program": "our DFT code", "known_error": "In our tests on over 100 crystals, our DFT code's and VASP's mean charges of an element differed by 0.01 e in the median, and by about 0.3 e at most, in perchlorates, where our DFT code's match a calculation with all the electrons."}, "notes": ["A Bader charge is not an oxidation state: in a salt it's usually smaller, and in an alloy it also counts how the atoms share the space.", "Our own script averages the atoms' charges, and gives any maximum of the density on a bond between two like atoms of a non-metal or metalloid to those atoms.", "Electrons between the atoms, as in an electride, count as an atom's unless the density has a maximum there."], "structure": {"cell": {"a": 4.053, "b": 10.286, "c": 12.094}, "sites": [["Pd", "8h", 0, 0.3478, 0], ["Pd", "16m", 0, 0.1574, 0.1648], ["Cu", "8i", 0, 0, 0.3275], ["Ga", "4a", 0, 0, 0]], "relaxed_in": "r²SCAN", "starting_structure": "a calculated one from the Alexandria database"}, "values": {"mean_charges_e": {"Pd": -0.21, "Cu": 0.26, "Ga": 0.74}, "mean_basin_volumes_Å3": {"Pd": 15.6, "Cu": 10.7, "Ga": 10.9}}, "ground_state": {"method": "r²SCAN", "program": "our DFT code", "energy_above_hull_meV_per_atom": 0, "magnetic_order": "none"}, "run_times": {"this_property": ["Our DFT code, r²SCAN single point with Bader charges (9 atoms, 768 k-points): 47 s on 4 vCPUs (AMD EPYC)."]}}